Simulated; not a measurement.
{"formula": "Cs2NiIrO6", "space_group": "P-3m1", "property": "magnetic ordering temperature, exchange couplings and magnons", "method": {"name": "r²SCAN linear response, with a classical Monte Carlo", "program": "The DFT code and UppASD 6.0.2"}, "notes": ["These values belong to the calculated collinear order, which may well not be the real one, and another order would have others.", "The spins are turned slightly, with all the electrons free to relax, and the energy is mapped on E = −Σ J e·e over pairs of unit vectors, so a positive J favours parallel spins.", "The response leaves out the U with which the crystal was relaxed.", "The model leaves out anisotropy, which can hold a collinear order against a small gain.", "The Curie–Weiss temperature is much rougher than an ordering temperature, and can have the wrong sign where couplings compete.", "A coupling's neighbours are the number of such pairs that an atom of its first site has, on average.", "With the same couplings, quantum spins S would have mean-field and Curie–Weiss temperatures (S + 1)/S times as large as these classical ones.", "The values leave out spin–orbit coupling.", "The remaining notes are on the crystal's structure and ground state.", "With spin–orbit coupling a gap in r²SCAN+U is usually too narrow, so it needn't be nearer the real one than the gap without.", "The magnetic orders were compared without spin–orbit coupling, which is strong on Ir, and can change which is lowest.", "r²SCAN+U can choose the wrong magnetic order, or give one to a crystal that really has none."], "caution": "Some of these results are doubtful; see the notes after them.", "structure": {"cell": {"a": 6.36, "c": 5.03}, "sites": [["Cs", "2d", "1/3", "2/3", 0.2257], ["Ni", "1a", 0, 0, 0], ["Ir", "1b", 0, 0, 0.5], ["O", "6i", 0.1308, 0.8692, 0.7561]], "relaxed_in": "r²SCAN+U (U = 2.4 eV on Ni)", "starting_structure": "a calculated one from the Alexandria database"}, "values": {"neel_temperature_K": null, "mean_field_temperature_K": null, "curie_weiss_temperature_K": -74, "model_keeps_the_order": false, "magnon_bandwidth_meV": null, "mean_spins_with_what_they_induce_μB": {"Ir": 2.99}, "chief_couplings": [{"pair": "Ir–Ir", "distance_Å": 5.03, "neighbours": 2, "spins": "opposed", "J_meV": -6.25}, {"pair": "Ir–Ir", "distance_Å": 6.36, "neighbours": 6, "spins": "67% opposed", "J_meV": -1.07}, {"pair": "Ir–Ir", "distance_Å": 8.11, "neighbours": 12, "spins": "33% opposed", "J_meV": -0.05}]}, "ground_state": {"method": "r²SCAN+U", "program": "dft", "energy_above_hull_meV_per_atom": 66, "magnetic_order": "antiferromagnetic"}, "notes_on_the_results": {"notes": ["In this calculation it is an insulator. The moment on O (0.26 μB) counts as induced, and not as a spin. Induced moments are by Hirshfeld's partitioning.", "All of one atom's couplings add up to: Ir +14.7 meV. In such a sum each counts as positive where it favours this order. The model fades them out between 7 and 14 Å, and each sum is of the faded ones, though the chief couplings are given whole. In the model, parallel spins lie 17 meV per spin above this order, with the structure held.", "Cooled in UppASD, the model ends in a spiral or canted state, 0.49 meV per spin below this order. That gain is 6.3% of the cooled state's energy. In that state the Ir–Ir pairs at 6.36 Å that are parallel in this order have a mean cosine of −0.50, and the Ir–Ir pairs at 6.36 Å that are opposed in this order have a mean cosine of −0.50.", "In a classical Monte Carlo (UppASD) the cooled state orders at 27 K, against 61 K in mean field. Since that state isn't the collinear order that was calculated, neither of its temperatures is given as a value. Couplings from small turns may not hold so far from the calculated order, so they suggest only that turning some spins would lower it.", "The response is on a k-mesh of 108 points, with a smearing of 0.05 eV.", "The remaining notes are on the crystal's structure and ground state.", "The crystal has moments on Ir, which has no U, and in our tests on such compounds the gap in r²SCAN+U was typically a third of HSE06's."]}, "run_times": {"this_property": ["r²SCAN single point (20 atoms, 45 k-points, spin-polarised, light settings): 13 s on 16 vCPUs (Intel Xeon).", "r²SCAN single point with exchange couplings (20 atoms, 108 k-points, spin-polarised): 7.1 min on 16 vCPUs (Intel Xeon).", "UppASD, classical Heisenberg Monte Carlo temperature scan with the model's ground state (2 spins and 70 couplings per cell, supercells of some thousands of spins): 1.9 min on 2 vCPUs (AMD EPYC).", "Together these used 2.0 vCPU-hours."]}}